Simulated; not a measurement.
{"formula": "Sr3Mn2NbO9", "space_group": "P-3m1", "property": "electronic permittivity and Born charges", "method": {"name": "HSE06 perturbation theory, with the ions held, on the structure from r²SCAN+U (U = 1.7 eV on Mn), in its magnetic order and averaged over that order's domains", "program": "dft", "known_error": "In our tests of HSE06 on 15 magnetic insulators, beside four in which it gave no value or didn't finish, the electronic permittivity was typically 6% from the measured one, and no crystal's mean error was much over 10%, except in two compounds of Eu, whose values were 20 and 51% too high."}, "notes": ["The indices and the reflectance, at normal incidence, hold well below the gap and above the vibrations, and the polarisability is by Clausius and Mossotti's relation. A single permittivity is a mean over directions, and the single index and the reflectance follow from the mean electronic permittivity. The principal indices are listed lowest first, and the birefringence is their spread.", "Tensors have x along a and y in the plane of a and b, and a Born tensor is that of the atom at its site's listed position, with a row for each direction of the field. An element's sites are numbered in the structure's order.", "The structure's stability wasn't tested in HSE06.", "The remaining notes are on the crystal's structure and ground state.", "In our tests on oxides, the gap in r²SCAN with a U missed measured ones by 0.5 eV on average, and was about as often too wide as too narrow.", "r²SCAN+U can choose the wrong magnetic order, or give one to a crystal that really has none."], "caution": "Some of these results are doubtful; see the notes after them.", "structure": {"cell": {"a": 5.526, "c": 6.791}, "sites": [["Sr", "1a", 0, 0, 0], ["Sr", "2d", "1/3", "2/3", 0.3204], ["Mn", "2d", "1/3", "2/3", 0.8411], ["Nb", "1b", 0, 0, 0.5], ["O", "3e", 0.5, 0, 0], ["O", "6i", 0.1678, 0.8322, 0.6684]], "relaxed_in": "r²SCAN+U (U = 1.7 eV on Mn)", "starting_structure": "a calculated one from the Alexandria database"}, "values": {"electronic_permittivity": 7.8, "refractive_index": 2.79, "principal_refractive_indices": [2.76, 2.809, 2.809], "birefringence": 0.05, "reflectance_below_the_gap": 0.223, "electronic_polarisability_Å3_per_formula_unit": 29.7, "electronic_permittivity_tensor": [[7.89, 0, 0], [0, 7.89, 0], [0, 0, 7.62]], "born_charges_e": [{"site": "Sr1", "mean": 2.44, "tensor": [[2.53, 0, 0], [0, 2.53, 0], [0, 0, 2.25]]}, {"site": "Sr2", "mean": 2.61, "tensor": [[2.57, 0, 0], [0, 2.57, 0], [0, 0, 2.68]]}, {"site": "Mn", "mean": 3.76, "tensor": [[4.1, 0, 0], [0, 4.1, 0], [0, 0, 3.1]]}, {"site": "Nb", "mean": 9.23, "tensor": [[8.32, 0, 0], [0, 8.32, 0], [0, 0, 11.05]]}, {"site": "O1", "mean": -0.98, "tensor": [[-1.6, 0, 0], [0, -1.59, -0.01], [0, 2.6, 0.25]]}, {"site": "O2", "mean": -3.58, "tensor": [[-3.96, 1.27, -1.93], [1.27, -2.5, 1.11], [-2.82, 1.63, -4.27]]}]}, "ground_state": {"method": "r²SCAN+U", "program": "dft", "energy_above_hull_meV_per_atom": 0, "magnetic_order": "antiferromagnetic"}, "notes_on_the_results": {"notes": ["Where the gap without exact exchange is narrow or closed, as it is here, HSE06's electronic permittivity can be far off.", "The remaining notes are on the crystal's structure and ground state.", "In its magnetic order, a distortion strains the crystal by up to 2.5% and shifts atoms by up to 0.06 Å, which is averaged out in the structure that is given."]}, "run_times": {"this_property": ["HSE06 single point (30 atoms, 24 k-points, spin-polarised): 55 s on 16 vCPUs (AMD EPYC).", "HSE06 DFPT permittivity and Born charges with their ground state (30 atoms, 24 k-points, further k-points of its own for the field's response, spin-polarised): 57 min on 32 vCPUs (AMD EPYC).", "Together these used 31 vCPU-hours."]}}